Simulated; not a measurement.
{"formula": "MgZnTe2", "space_group": "Pmc2_1", "property": "relaxed structure and formation energy", "method": {"name": "r²SCAN+rVV10", "program": "dft", "known_error": "On compounds with a large volume per atom in our tests, it missed measured formation enthalpies by 0.06 eV per atom and volumes by 1.7% on average. Its competing phases and elements may have used any of our builds. Put on one zero, their energies agreed within 0.13 meV per atom in nine of ten, but about one magnetic run in fifty ended in another state."}, "notes": ["A learned potential took the relaxation's first steps, and DFT finished it. No distortion of lower symmetry was looked for, except any that an order of spins or orbitals brings, so the crystal may be unstable against one.", "The values with spin–orbit coupling rest on a further run, with no atom moved. All the others leave it out.", "The hull is built from a list of measured and predicted phases of these elements, in the same method. Most of those were relaxed by a learned potential and then loosely by DFT, which in a few left the potential's cell as it was.", "A label such as Te1 counts that element's sites, in the structure's order.", "The formation energy is relative to hcp Mg, hcp Zn and trigonal Te.", "The gap in r²SCAN+rVV10 is typically 20 to 30% too narrow, by our tests.", "With spin–orbit coupling a gap in r²SCAN+rVV10 is usually too narrow, so it needn't be nearer the real one than the gap without."], "structure": {"cell": {"a": 4.402, "b": 7.691, "c": 7.265}, "sites": [["Mg", "2a", 0, 0.1698, 0], ["Zn", "2b", 0.5, 0.3372, 0.4986], ["Te", "2a", 0, 0.1757, 0.3836], ["Te", "2b", 0.5, 0.3449, 0.8629]], "relaxed_in": "r²SCAN+rVV10", "before_relaxation": {"source": "a calculated one from the Alexandria database", "space_group": "Pmc2_1", "cell": {"a": 4.466, "b": 7.794, "c": 7.354}, "sites": [["Mg", "2a", 0, 0.1698, 0], ["Zn", "2b", 0.5, 0.3368, 0.499], ["Te", "2a", 0, 0.175, 0.3835], ["Te", "2b", 0.5, 0.3441, 0.8643]]}}, "values": {"formation_energy_eV_per_atom": -0.761, "energy_above_hull_meV_per_atom": 21, "cohesive_energy_eV_per_atom": 2.89, "band_gap_eV": 2.17, "gap_is_direct": true, "least_direct_gap_eV": 2.17, "density_g_per_cm3": 4.66, "volume_Å3_per_atom": 30.75, "magnetic_order": "none", "formation_energy_with_spin_orbit_eV_per_atom": -0.752, "band_gap_with_spin_orbit_eV": 1.92, "least_direct_gap_with_spin_orbit_eV": 1.92, "dimensions_of_bonding": 3, "is_polar": true, "nearest_neighbours_Å": {"Zn–Te": 2.64, "Mg–Te": 2.77}, "neighbours": {"Mg": "4 Te (2 at 2.77 and 2 at 2.79 Å) [MgTe₄ tetrahedron]", "Zn": "4 Te (1 at 2.64, 1 at 2.65 and 2 at 2.66 Å) [ZnTe₄ tetrahedron]", "Te1": "2 Zn at 2.66 Å and 2 Mg at 2.79 Å", "Te2": "2 Zn at 2.64 and 2.65 Å and 2 Mg at 2.77 Å"}, "lowest_mixture_of_other_formulas": [{"formula": "MgTe", "space_group": "P6_3mc", "share_of_atoms": 0.5, "formation_energy_eV_per_atom": -1.029, "structure_is_from": "the Materials Project"}, {"formula": "ZnTe", "space_group": "F-43m", "share_of_atoms": 0.5, "formation_energy_eV_per_atom": -0.534, "structure_is_from": "the Materials Project"}], "energy_above_that_mixture_meV_per_atom": 21}, "notes_on_the_results": {"notes": ["Through its 4 Te, Mg shares corners with 4 Mg (Mg–Te–Mg 105 to 107°) and 8 Zn. Through its 4 Te, Zn shares corners with 8 Mg and 4 Zn (Zn–Te–Zn 112 to 113°).", "Another structure of this formula, one from Alexandria in space group I-42d, lies 5 meV per atom below the crystal, which counts as a tie, and has nearly the same volume.", "No moments survive from a start with parallel spins.", "The band gap is direct, at Γ."]}, "run_times": {"relaxation_and_ground_state": ["The learned potential PET-MAD, first guess at the structure, which DFT may not use (8 atoms): 10 s on 4 vCPUs (Intel Xeon).", "r²SCAN+rVV10 single point, 3 runs (8 atoms): from 9 s (24 k-points) to 22 s (54 k-points, spin-polarised) on 4 vCPUs (AMD EPYC), summing to 50 s.", "r²SCAN+rVV10 relaxation (8 atoms, 54 k-points, 4 steps): 21 s on 4 vCPUs (AMD EPYC).", "r²SCAN+rVV10 single point with band energies, 2 runs (8 atoms, 54 k-points): 12 s (bands at 4 k-points) and 23 s (bands at 68 k-points) on 4 vCPUs (AMD EPYC).", "r²SCAN+rVV10+SOC single point with band energies, 2 runs (8 atoms, 24 k-points): 11 s (with a search for the band edges over many further k-points) and 16 s (bands at 12 k-points) on 16 vCPUs (AMD EPYC).", "Together these used 15 vCPU-minutes."]}}